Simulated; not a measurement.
{"formula": "SbP4O12", "space_group": "C2/c", "property": "relaxed structure and formation energy", "method": {"name": "r²SCAN", "program": "dft", "known_error": "On oxides and halides in our tests, it missed measured formation enthalpies by 0.07 eV per atom and volumes by 1% on average. Its competing phases and elements may have used any of our builds. Put on one zero, their energies agreed within 0.13 meV per atom in nine of ten, but about one magnetic run in fifty ended in another state."}, "notes": ["The values with spin–orbit coupling rest on a further run, with no atom moved. All the others leave it out.", "The hull is built from a list of measured and predicted phases of these elements, in the same method. Most of those were relaxed by a learned potential and then loosely by DFT, which in a few left the potential's cell as it was.", "A label such as P1 counts that element's sites, in the structure's order.", "The formation energy is relative to rhombohedral Sb, black P (measured enthalpies usually start from red P or else from white P, which lies higher) and O₂ molecules."], "caution": "Some of these results are doubtful; see the notes after them.", "values": {"formation_energy_eV_per_atom": -2.003, "energy_above_hull_meV_per_atom": 78, "cohesive_energy_eV_per_atom": 4.95, "band_gap_eV": 0.0, "states_at_fermi_level_per_eV_per_atom": 0.15, "unenhanced_sommerfeld_coefficient_mJ_per_K2_per_mol_of_atoms": 0.35, "density_g_per_cm3": 3.2, "volume_Å3_per_atom": 13.37, "magnetic_order": "none", "formation_energy_with_spin_orbit_eV_per_atom": -2.0, "band_gap_with_spin_orbit_eV": 0.0, "states_at_fermi_level_with_spin_orbit_per_eV_per_atom": 0.15, "dimensions_of_bonding": 3, "is_polar": false, "nearest_neighbours_Å": {"P–O": 1.44, "Sb–O": 2.1}, "neighbours": {"Sb": "6 O (2 at 2.10, 2 at 2.12 and 2 at 2.13 Å) [SbO₆ octahedron, angles 87 to 93°]", "P1 and P2": "4 O at 1.44 to 1.64 Å", "O1": "1 P at 1.44 Å", "O2, O5 and O6": "1 P at 1.50 to 1.54 Å and 1 Sb at 2.10 to 2.13 Å (P–O–Sb 127 to 149°)", "O3 and O4": "2 P at 1.57 to 1.64 Å (132 to 134° apart)"}, "lowest_mixture_of_other_formulas": [{"formula": "SbP2O7", "space_group": "Pna2_1", "share_of_atoms": 0.588, "formation_energy_eV_per_atom": -2.056, "structure_is_from": "the Materials Project"}, {"formula": "P2O5", "space_group": "Pnma", "share_of_atoms": 0.412, "formation_energy_eV_per_atom": -2.118, "structure_is_from": "the Materials Project"}], "energy_above_that_mixture_meV_per_atom": 78}, "structure": {"cell": {"a": 11.973, "b": 8.571, "c": 10.128, "beta": 118.96}, "sites": [["Sb", "4c", 0.25, 0.25, 0], ["P", "8f", 0.016, 0.2303, 0.4778], ["P", "8f", 0.1845, -0.0016, 0.6986], ["O", "8f", 0.041, 0.3696, 0.4163], ["O", "8f", 0.0539, 0.2316, 0.9289], ["O", "8f", 0.0593, 0.0984, 0.153], ["O", "8f", 0.1468, 0.1359, 0.5814], ["O", "8f", 0.2181, 0.3987, 0.8172], ["O", "8f", 0.2315, 0.0598, 0.8555]], "relaxed_in": "r²SCAN", "before_relaxation": {"source": "a calculated one from the Materials Project", "space_group": "C2/c", "cell": {"a": 12.281, "b": 8.562, "c": 10.304, "beta": 117.93}, "sites": [["Sb", "4c", 0.25, 0.25, 0], ["P", "8f", 0.0083, 0.2365, 0.4725], ["P", "8f", 0.1822, 0.0056, 0.6897], ["O", "8f", 0.0337, 0.3756, 0.4093], ["O", "8f", 0.0577, 0.2396, 0.9308], ["O", "8f", 0.0671, 0.1034, 0.1557], ["O", "8f", 0.136, 0.1414, 0.5709], ["O", "8f", 0.2197, 0.416, 0.8316], ["O", "8f", 0.2311, 0.0688, 0.8441]]}}, "notes_on_the_results": {"notes": ["DFT reaches this structure both by itself and after a learned potential has taken the relaxation's first steps. No distortion of lower symmetry was looked for, except any that an order of spins or orbitals brings, so the crystal may be unstable against one.", "The states at the Fermi level are averaged over about 0.1 eV. Its bands overlap so little that this average may be what gives it most of them, so they and the Sommerfeld coefficient are only rough.", "Through its 6 O, Sb shares corners with 6 P. Through its 4 O, P1 shares corners with 1 Sb and 2 P (P–O–P 132 to 134°). Through its 4 O, P2 shares corners with 2 Sb and 2 P (P–O–P 132 to 134°).", "Another structure of this formula, one from the Materials Project in space group C2/c too but with its atoms arranged differently, lies 36 meV per atom below the crystal. That structure has a formation energy of −2.040 eV per atom and 12.2 Å³ per atom, and is listed with 34 atoms in its primitive cell. On its own mesh of k-points, that structure's gap is 0.5 eV in r²SCAN (a full calculation may find another magnetic order, and a gap that differs by about 1 eV).", "No lower state came from starting with parallel or opposed spins.", "It has no gap, as the valence and conduction bands overlap, by at least 0.08 eV.", "With spin–orbit coupling it has no gap, as the valence and conduction bands overlap by at least 0.08 eV. Without it there is none, as they overlap by at least 0.08 eV. The two overlaps come from different k-points, so a change in them needn't all be the coupling's.", "Its bands, in r²SCAN, touch or overlap only slightly, and that functional can close a real gap."]}, "run_times": {"relaxation_and_ground_state": ["The learned potential PET-MAD, first guess at the structure, which DFT may not use (34 atoms): 13 s on 4 vCPUs (AMD EPYC).", "r²SCAN single point, 11 runs: from 6 s (34 atoms, 48 k-points, light settings) to 84 s (34 atoms, 245 k-points) on 16 vCPUs (Intel Xeon), summing to 4.0 min.", "r²SCAN relaxation, 2 runs (34 atoms): 21 s (45 k-points, 7 steps) and 2.0 min (100 k-points, 9 steps) on 16 vCPUs (Intel Xeon).", "r²SCAN single point with band energies, 3 runs (34 atoms, 120 k-points): from 21 s (bands at 15 k-points) to 37 s (bands at 170 k-points) on 16 vCPUs (Intel Xeon), summing to 93 s.", "r²SCAN single point with density of states (34 atoms, 48 k-points, 384-point k-mesh for the density of states): 34 s on 16 vCPUs (Intel Xeon).", "r²SCAN+SOC single point with density of states (34 atoms, 48 k-points, 384-point k-mesh for the density of states): 45 min on 16 vCPUs (Intel Xeon).", "r²SCAN+SOC single point with band energies (34 atoms, 48 k-points, bands at 11 k-points): 39 s on 16 vCPUs (Intel Xeon).", "Together these used 14 vCPU-hours."]}}